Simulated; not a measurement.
{"formula": "YOF", "space_group": "R-3m", "property": "a dopant's or impurity's charge states, levels and formation energy", "of": {"defect": "interstitial Pd"}, "series": ["Guests between the atoms in YOF (R-3m)", "Pd between the atoms in different crystals"], "results": {"r²SCAN": {"method": {"name": "r²SCAN supercell at one k-point, searched from several starting structures in PBEsol, corrected for its size, and set against HSE06's band edges, with the energies of the states that are stable or nearly so from a larger supercell of 132 atoms", "program": "VASP 6.6.1 for the supercells and the alignment of the band edges, and our DFT code for the host's permittivities, gap in HSE06 and competing phases, with our own scripts for the search, the relaxations and the size correction", "known_error": "As it's run here, against 10 measured levels of interstitials (all in Si or Ge), this method was 0.08 eV off on average, or 7% of the gap (18% at worst), where guessing mid-gap is 27% off. Any that it didn't find in the gap (2) count as at its edge. That passed our mark. As it's run here, against 33 measured levels of 4d and 5d metals on a site (21 in Si or Ge), this method was 0.18 eV off on average, or 14% of the gap (35% at worst), and mostly too high, where guessing mid-gap is 26% off. Any that it didn't find in the gap (5) count as at its edge. That passed our mark. The tests of the method as it's run here weren't blind: the calculation, and our rules for which values count, were refined after results on those cases had been seen, though nothing was fitted to them. Formation energies were checked only for 8 interstitial 3d metals in Si, and were 0.43 eV (16%) from measured ones on average, and mostly too low.", "formation_energies": "They are VASP's, all lowered by 0.12 eV, which is our DFT code's difference from it on single points at a charge of 0, each with its own elements. That is because VASP's PAW files here are lighter."}, "values": {"host_band_gap_in_HSE06_eV": 6.64, "stable_charges": [4, 3, 2, 1, 0, -2], "further_charges_may_be_stable": true, "transition_levels": [{"charges": "+4/+3", "above_valence_band_eV": 1.01, "below_conduction_band_eV": 5.62}, {"charges": "+3/+2", "above_valence_band_eV": 1.43, "below_conduction_band_eV": 5.21}, {"charges": "+2/+1", "above_valence_band_eV": 2.15, "below_conduction_band_eV": 4.49}, {"charges": "+1/0", "above_valence_band_eV": 3.28, "below_conduction_band_eV": 3.36}, {"charges": "0/-2", "above_valence_band_eV": 5.64, "below_conduction_band_eV": 1.0}], "formation_energy_with_fermi_level_at_valence_band_top_eV": {"+4": -3.31, "+3": -2.3, "+2": -0.87, "+1": 1.28, "0": 4.56, "-1": 10.77, "-2": 15.84}, "formation_energy_with_fermi_level_in_mid_gap_eV": 4.56, "growth_for_these_energies": {"favours_the_defect": "most", "chemical_potentials_from_elements_at_0_K_eV": {"Pd": 0.0}, "in_equilibrium_with": ["elemental Pd"]}, "unpaired_electrons": {"+4": 0, "+3": 1, "+2": null, "+1": 1, "0": 0, "-2": 0}, "capture_of_a_carrier": {"charge_before": 1, "captures": "electron", "zero_phonon_line_eV": 3.36, "relaxation_energy_eV": 1.1, "mean_phonon_energy_meV": 57, "huang_rhys_factor": 19.2, "classical_barrier_to_nonradiative_capture_eV": 1.16, "emission_peak_if_radiative_eV": 2.26, "emission_width_at_300_K_eV": 0.66}}, "bader_charges": {"method": "Bader's partition of r²SCAN's density in our DFT code, on VASP's structures and spins, in units of e. They are usually much smaller than formal charges.", "by_the_cell's_charge": {"+4": {"guest": 1.23, "nearest_neighbours": [{"element": "O", "count": 6, "mean_charge": -1.19, "in_the_perfect_crystal": -1.44}]}, "+3": {"guest": 0.99, "nearest_neighbours": [{"element": "O", "count": 6, "mean_charge": -1.26, "in_the_perfect_crystal": -1.44}]}, "+2": {"guest": 0.73, "nearest_neighbours": [{"element": "O", "count": 6, "mean_charge": -1.32, "in_the_perfect_crystal": -1.44}]}, "+1": {"guest": 0.56, "nearest_neighbours": [{"element": "O", "count": 2, "mean_charge": -1.36, "in_the_perfect_crystal": -1.44}, {"element": "F", "count": 6, "mean_charge": -0.84, "in_the_perfect_crystal": -0.85}]}, "0": {"guest": 0.06, "nearest_neighbours": [{"element": "O", "count": 2, "mean_charge": -1.38, "in_the_perfect_crystal": -1.44}, {"element": "F", "count": 6, "mean_charge": -0.85, "in_the_perfect_crystal": -0.85}]}, "−2": {"guest": -0.93, "nearest_neighbours": [{"element": "Y", "count": 3, "mean_charge": 2.1, "in_the_perfect_crystal": 2.29}, {"element": "O", "count": 1, "mean_charge": -1.41, "in_the_perfect_crystal": -1.44}, {"element": "F", "count": 6, "mean_charge": -0.85, "in_the_perfect_crystal": -0.85}]}}}, "second_code": {"method": "Our DFT code repeated the stable states in r²SCAN as single points on VASP's structures and spins, with its own PAW files and its own energies of the elements. It then searched each for a lower electronic state, with the spin free and the atoms held. The structures, the band edges, any change in a larger supercell and any hydrogen-like estimate are taken from the first calculation, so those aren't checked.", "levels_above_valence_band": {"(+4/+3)": {"VASP_eV": 1.01, "dft_eV": 1.05, "difference_as_percent_of_the_gap": 0.5}, "(+3/+2)": {"VASP_eV": 1.43, "dft_eV": 1.44, "difference_as_percent_of_the_gap": 0.2}, "(+2/+1)": {"VASP_eV": 2.15, "dft_eV": 2.14, "difference_as_percent_of_the_gap": -0.1}, "(+1/0)": {"VASP_eV": 3.28, "dft_eV": 3.27, "difference_as_percent_of_the_gap": -0.1}, "(0/−2)": {"VASP_eV": 5.64, "dft_eV": 5.64, "difference_as_percent_of_the_gap": 0.0}}, "formation_energy_from_the_elements_in_mid_gap": {"VASP_eV": 4.67, "dft_eV": 4.56, "difference_as_percent": -2.5}, "search_by_charge": {"+4": "It found no state more than 0.05 eV lower.", "+3": "It found no state more than 0.05 eV lower.", "+2": "It found no state more than 0.05 eV lower.", "+1": "It found no state more than 0.05 eV lower.", "0": "It found no state more than 0.05 eV lower.", "−2": "It found no state more than 0.05 eV lower."}}, "g0w0": {"method": "Our DFT code ran G₀W₀ from r²SCAN, without spin–orbit coupling, on the host's own cell, with a k-mesh of 8×8×4, and on the defect's closed shells, with the supercell's 66 sites and one k-point. A closed shell's quasiparticle gives the level with the atoms held, and our own code corrects that for the cell's size, taking its charge as a point. VASP's energy of the relaxation that follows is added where an electron leaves, and subtracted where one arrives. A level that takes several electrons at once is the mean of its steps. These levels weren't converged in the cell's size or checked against measurements, and a d or f level can depend strongly on the functional from which G₀W₀ starts.", "host's_gap_eV": 7.62, "levels": {"(+4/+3)": {"r²SCAN's_level_as_percent_of_HSE06's_gap": 15, "G₀W₀'s_level_above_its_valence_band_eV": 1.23, "as_percent_of_its_gap": 16, "steps": [{"from_charge": 4, "to_charge": 3, "G₀W₀'s_level_with_the_atoms_held_eV": 2.56, "r²SCAN's_relaxation_energy_eV": 1.57, "change_in_a_larger_supercell_eV": 0.24}]}, "(+3/+2)": {"r²SCAN's_level_as_percent_of_HSE06's_gap": 22, "G₀W₀'s_level_above_its_valence_band_eV": 1.69, "as_percent_of_its_gap": 22, "steps": [{"from_charge": 2, "to_charge": 3, "G₀W₀'s_level_with_the_atoms_held_eV": 0.6, "r²SCAN's_relaxation_energy_eV": 1.03, "change_in_a_larger_supercell_eV": 0.06}]}, "(+2/+1)": {"r²SCAN's_level_as_percent_of_HSE06's_gap": 32, "G₀W₀'s_level_above_its_valence_band_eV": 2.36, "as_percent_of_its_gap": 31, "steps": [{"from_charge": 2, "to_charge": 1, "G₀W₀'s_level_with_the_atoms_held_eV": 4.1, "r²SCAN's_relaxation_energy_eV": 1.8, "change_in_a_larger_supercell_eV": 0.06}]}, "(+1/0)": {"r²SCAN's_level_as_percent_of_HSE06's_gap": 49, "G₀W₀'s_level_above_its_valence_band_eV": 3.82, "as_percent_of_its_gap": 50, "steps": [{"from_charge": 0, "to_charge": 1, "G₀W₀'s_level_with_the_atoms_held_eV": 2.71, "r²SCAN's_relaxation_energy_eV": 1.12, "change_in_a_larger_supercell_eV": -0.01}]}}}}, "HSE06": {"method": {"name": "HSE06 supercell at one k-point, with the atoms relaxed from where r²SCAN left them after a search in PBEsol, and corrected for its size, with r²SCAN's changes of energy in a larger supercell of 132 atoms", "program": "Our DFT code, after the semilocal runs in VASP 6.6.1, with our own scripts for the search, the relaxations and the size correction", "known_error": "As it's run here, against 9 measured levels of interstitials (all in Si or Ge), this method was 0.13 eV off on average, or 12% of the gap (28% at worst), where guessing mid-gap is 26% off. Any that it didn't find in the gap (2) count as at its edge. That missed our pass mark, since it lacked over a fifth of the levels. It gave no value for 1 more. As it's run here, against 33 measured levels of 4d and 5d metals on a site (21 in Si or Ge), this method was 0.12 eV off on average, or 10% of the gap (32% at worst), and mostly too high, where guessing mid-gap is 26% off. Any that it didn't find in the gap (6) count as at its edge. That passed our mark. The tests of the method as it's run here weren't blind: the calculation, and our rules for which values count, were refined after results on those cases had been seen, though nothing was fitted to them."}, "values": {"host_band_gap_eV": 6.64, "stable_charges": [4, 3, 2, 1, 0, -2], "further_charges_may_be_stable": true, "transition_levels": [{"charges": "+4/+3", "above_valence_band_eV": 1.07, "below_conduction_band_eV": 5.57}, {"charges": "+3/+2", "above_valence_band_eV": 1.26, "below_conduction_band_eV": 5.38}, {"charges": "+2/+1", "above_valence_band_eV": 2.12, "below_conduction_band_eV": 4.52}, {"charges": "+1/0", "above_valence_band_eV": 3.31, "below_conduction_band_eV": 3.33}, {"charges": "0/-2", "above_valence_band_eV": 5.72, "below_conduction_band_eV": 0.91}], "capture_of_a_carrier": {"charge_before": 1, "captures": "electron", "zero_phonon_line_eV": 3.33, "relaxation_energy_eV": 1.16, "mean_phonon_energy_meV": 59, "huang_rhys_factor": 19.9, "classical_barrier_to_nonradiative_capture_eV": 1.01, "emission_peak_if_radiative_eV": 2.17, "emission_width_at_300_K_eV": 0.68}}}, "DD-RSH-CAM": {"method": {"name": "DD-RSH-CAM supercell at one k-point, with the atoms relaxed from where r²SCAN left them after a search in PBEsol, and corrected for its size, with r²SCAN's changes of energy in a larger supercell of 132 atoms", "program": "Our DFT code, after the semilocal runs in VASP 6.6.1, with our own scripts for the search, the relaxations and the size correction", "known_error": "As it's run here, against 9 measured levels of interstitials (all in Si or Ge), this method was 0.23 eV off on average, or 20% of the gap (54% at worst), and mostly too high, where guessing mid-gap is 26% off. Any that it didn't find in the gap (2) count as at its edge. That missed our pass mark, since it lacked over a fifth of the levels. It gave no value for 1 more. As it's run here, against 31 measured levels of 4d and 5d metals on a site (21 in Si or Ge), this method was 0.17 eV off on average, or 13% of the gap (32% at worst), and mostly too high, where guessing mid-gap is 25% off. Any that it didn't find in the gap (6) count as at its edge. That passed our mark. It gave no value for 2 more. The tests of the method as it's run here weren't blind: the calculation, and our rules for which values count, were refined after results on those cases had been seen, though nothing was fitted to them."}, "values": {"host_band_gap_eV": 8.52, "stable_charges": [4, 3, 2, 1, 0, -2], "further_charges_may_be_stable": true, "transition_levels": [{"charges": "+4/+3", "above_valence_band_eV": 2.07, "below_conduction_band_eV": 6.46}, {"charges": "+3/+2", "above_valence_band_eV": 2.24, "below_conduction_band_eV": 6.28}, {"charges": "+2/+1", "above_valence_band_eV": 3.03, "below_conduction_band_eV": 5.49}, {"charges": "+1/0", "above_valence_band_eV": 4.77, "below_conduction_band_eV": 3.76}, {"charges": "0/-2", "above_valence_band_eV": 7.01, "below_conduction_band_eV": 1.51}], "capture_of_a_carrier": {"charge_before": 0, "captures": "hole", "zero_phonon_line_eV": 4.77, "relaxation_energy_eV": 1.26, "mean_phonon_energy_meV": 59, "huang_rhys_factor": 21.1, "classical_barrier_to_nonradiative_capture_eV": 2.45, "emission_peak_if_radiative_eV": 3.51, "emission_width_at_300_K_eV": 0.71}}}}, "agreement": "The functionals r²SCAN, HSE06 and DD-RSH-CAM agree that this defect can turn positive (a donor level) or negative (an acceptor level), and that it is stable at a charge of +4, +3, +2, +1, 0 and −2. A level counts here however deep it is, and needn't dope the crystal. Further charges may be stable in each. Of the levels that can be compared, (+4/+3) differs most: r²SCAN, HSE06 and DD-RSH-CAM put it 15%, 16% and 24% of the way up their gaps, and differ by 9% of the gap. These results aren't independent: the hybrids start from r²SCAN's structures and spins, or from each other's, and try no other charge, and r²SCAN takes HSE06's band edges.", "formation_energy_from_the_elements_in_mid_gap": {"about": "The guest comes from its element at 0 K, and any atom that it replaces returns to its own, so no compound limits their chemical potentials. The Fermi level is in the middle of HSE06's gap, and each method has its own lowest charge there. The elements have r²SCAN's structures and magnetic orders in each method, but for weak moments and moves worth under 0.05 eV, and any change that r²SCAN found in a larger supercell is added in each. Unless it's noted otherwise, the r²SCAN and rev-vdW-DF2 values are VASP's, shifted by our DFT code's difference from it on single points in r²SCAN. The HSE06 value comes from the same code and supercells as its levels, with no dispersion forces. The rev-vdW-DF2 value comes from single points in VASP on r²SCAN's structures and spins, at each charge within 0.5 eV of the lowest in r²SCAN. HSE06's and rev-vdW-DF2's formation energies haven't been checked against measurements. HSE06's value rests on elemental Pd, and a hybrid is poorly suited to a metal with partly filled d bands.", "r²SCAN": {"program": "VASP, shifted towards our DFT code", "charge": 0, "energy_eV": 4.56}, "HSE06": {"program": "our DFT code", "charge": 0, "energy_eV": 4.34, "by_charge_with_fermi_level_at_valence_band_top_eV": {"+4": -3.42, "+3": -2.35, "+2": -1.09, "+1": 1.03, "0": 4.34, "−2": 15.79}}, "rev-vdW-DF2": {"program": "VASP, shifted towards our DFT code", "charge": 0, "energy_eV": 4.52}, "agreement": {"on_the_sign": "they agree", "spread_eV": 0.22, "spread_as_percent_of_the_mean_size": 5}}, "explaining_quantities": {"about": "These are for the first supercell, and the charges that came out stable, except those whose energy is only an estimate. Each functional relaxes from the last one's structure, and stops once it's predicted to gain under 8 meV more (16 in r²SCAN, after its first step), so distances may be a few hundredths of an Å off its own minimum, or still the last one's. One k-point can split bonds that should be equal, by as much as 6% for a soft centre in a narrow gap, and so a splitting of that size doesn't show a real distortion. A guest's move off its site may be false too. Orbitals are Kohn–Sham ones at the supercell's one k-point, which misses the band edges, and count from that functional's own valence-band top with no correction for the cell's charge, so they aren't transition levels. The nearest atoms needn't all be bonded.", "host_band_edges_on_r²SCAN's_structure_with_the_mean_potentials_aligned": {"r²SCAN": {"valence_band_top_eV": 0.0, "conduction_band_bottom_eV": 5.5}, "HSE06": {"valence_band_top_eV": -0.74, "conduction_band_bottom_eV": 5.89}}, "host_static_permittivity_in_r²SCAN_principal_values": [11.8, 12.6, 12.6], "r²SCAN": {"moments_and_shares": "within VASP's atomic spheres", "by_charge": {"+4": {"nearest_atoms_Å": {"O": [2.06, 2.06, 2.07, 2.07, 2.07, 2.07]}, "largest_move_of_a_host_atom_Å": 0.31, "the_cell's_moment_μB": 0, "highest_filled_orbital": {"eV": -0.18, "percent_on_the_guest": 0}, "lowest_empty_orbital": {"eV": 1.65, "percent_on_the_guest": 47}}, "+3": {"nearest_atoms_Å": {"O": [2.08, 2.08, 2.08, 2.08, 2.33, 2.33]}, "largest_move_of_a_host_atom_Å": 0.29, "the_cell's_moment_μB": 1, "moment_on_the_guest_μB": 0.49, "highest_filled_orbital": {"eV": 0.56, "percent_on_the_guest": 42}, "lowest_empty_orbital": {"eV": 1.68, "percent_on_the_guest": 50}}, "+2": {"is_settled": false, "nearest_atoms_Å": {"O": [2.08, 2.09, 2.09, 2.09, 2.54, 2.54]}, "largest_move_of_a_host_atom_Å": 0.28, "the_cell's_moment_μB": 0, "highest_filled_orbital": {"eV": 1.17, "percent_on_the_guest": 51}, "lowest_empty_orbital": {"eV": 2.61, "percent_on_the_guest": 55}}, "+1": {"nearest_atoms_Å": {"O": [2.13, 2.13], "F": [2.42, 2.42, 2.42, 2.43, 2.44, 2.44]}, "largest_move_of_a_host_atom_Å": 0.16, "the_cell's_moment_μB": 1, "moment_on_the_guest_μB": 0.75, "highest_filled_orbital": {"eV": 1.25, "percent_on_the_guest": 63}, "lowest_empty_orbital": {"eV": 2.68, "percent_on_the_guest": 72}}, "0": {"nearest_atoms_Å": {"O": [2.16, 2.17], "F": [2.51, 2.51, 2.52, 2.52, 2.52, 2.52]}, "largest_move_of_a_host_atom_Å": 0.24, "the_cell's_moment_μB": 0, "highest_filled_orbital": {"eV": 2.67, "percent_on_the_guest": 74}, "lowest_empty_orbital": {"eV": 5.57, "percent_on_the_guest": 1}}, "-2": {"nearest_atoms_Å": {"F": [2.52, 2.57, 2.68, 2.86, 2.86, 2.9], "Y": [2.52, 2.58, 2.59], "O": [2.96]}, "largest_move_of_a_host_atom_Å": 2.27, "the_cell's_moment_μB": 0, "highest_filled_orbital": {"eV": 2.9, "percent_on_the_guest": 39}, "lowest_empty_orbital": {"eV": 5.45, "percent_on_the_guest": 15}}}}, "HSE06": {"moments_and_shares": "Hirshfeld's and Voronoi's, in our DFT code", "by_charge": {"+4": {"nearest_atoms_Å": {"O": [2.04, 2.04, 2.04, 2.04, 2.04, 2.04]}, "largest_move_of_a_host_atom_Å": 0.34, "the_cell's_moment_μB": 0, "highest_filled_orbital": {"eV": -0.19, "percent_on_the_guest": 0}, "lowest_empty_orbital": {"eV": 3.23, "percent_on_the_guest": 42}}, "+3": {"nearest_atoms_Å": {"O": [2.06, 2.06, 2.06, 2.06, 2.32, 2.32]}, "largest_move_of_a_host_atom_Å": 0.31, "the_cell's_moment_μB": 1, "moment_on_the_guest_μB": 0.5, "highest_filled_orbital": {"eV": 0.57, "percent_on_the_guest": 33}, "lowest_empty_orbital": {"eV": 3.0, "percent_on_the_guest": 48}}, "+2": {"nearest_atoms_Å": {"O": [2.07, 2.07, 2.07, 2.07, 2.54, 2.54]}, "largest_move_of_a_host_atom_Å": 0.3, "the_cell's_moment_μB": 0, "highest_filled_orbital": {"eV": 1.11, "percent_on_the_guest": 42}, "lowest_empty_orbital": {"eV": 4.17, "percent_on_the_guest": 51}}, "+1": {"nearest_atoms_Å": {"O": [2.13, 2.13], "F": [2.42, 2.42, 2.42, 2.42, 2.43, 2.43]}, "largest_move_of_a_host_atom_Å": 0.17, "the_cell's_moment_μB": 1, "moment_on_the_guest_μB": 0.74, "highest_filled_orbital": {"eV": 1.04, "percent_on_the_guest": 52}, "lowest_empty_orbital": {"eV": 4.19, "percent_on_the_guest": 67}}, "0": {"nearest_atoms_Å": {"O": [2.18, 2.18], "F": [2.51, 2.51, 2.51, 2.52, 2.52, 2.52]}, "largest_move_of_a_host_atom_Å": 0.24, "the_cell's_moment_μB": 0, "highest_filled_orbital": {"eV": 2.62, "percent_on_the_guest": 68}, "lowest_empty_orbital": {"eV": 6.66, "percent_on_the_guest": 1}}, "-2": {"nearest_atoms_Å": {"F": [2.52, 2.58, 2.68, 2.85, 2.85, 2.9], "Y": [2.53, 2.58, 2.6], "O": [2.97]}, "largest_move_of_a_host_atom_Å": 2.27, "the_cell's_moment_μB": 0, "highest_filled_orbital": {"eV": 3.42, "percent_on_the_guest": 38}, "lowest_empty_orbital": {"eV": 6.5, "percent_on_the_guest": 14}}}}, "DD-RSH-CAM": {"moments_and_shares": "Hirshfeld's and Voronoi's, in our DFT code", "by_charge": {"+4": {"nearest_atoms_Å": {"O": [2.01, 2.01, 2.01, 2.01, 2.01, 2.02]}, "largest_move_of_a_host_atom_Å": 0.38, "the_cell's_moment_μB": 0, "highest_filled_orbital": {"eV": -0.18, "percent_on_the_guest": 0}, "lowest_empty_orbital": {"eV": 5.51, "percent_on_the_guest": 43}}, "+3": {"nearest_atoms_Å": {"O": [2.03, 2.03, 2.03, 2.03, 2.32, 2.32]}, "largest_move_of_a_host_atom_Å": 0.34, "the_cell's_moment_μB": 1, "moment_on_the_guest_μB": 0.57, "highest_filled_orbital": {"eV": 0.39, "percent_on_the_guest": 27}, "lowest_empty_orbital": {"eV": 5.25, "percent_on_the_guest": 52}}, "+2": {"nearest_atoms_Å": {"O": [2.04, 2.04, 2.04, 2.05, 2.54, 2.54]}, "largest_move_of_a_host_atom_Å": 0.32, "the_cell's_moment_μB": 0, "highest_filled_orbital": {"eV": 1.02, "percent_on_the_guest": 38}, "lowest_empty_orbital": {"eV": 6.62, "percent_on_the_guest": 53}}, "+1": {"nearest_atoms_Å": {"O": [2.13, 2.13], "F": [2.41, 2.41, 2.41, 2.41, 2.42, 2.42]}, "largest_move_of_a_host_atom_Å": 0.17, "the_cell's_moment_μB": 1, "moment_on_the_guest_μB": 0.8, "highest_filled_orbital": {"eV": 0.86, "percent_on_the_guest": 46}, "lowest_empty_orbital": {"eV": 6.95, "percent_on_the_guest": 66}}, "0": {"nearest_atoms_Å": {"O": [2.21, 2.21], "F": [2.5, 2.5, 2.51, 2.51, 2.51, 2.51]}, "largest_move_of_a_host_atom_Å": 0.23, "the_cell's_moment_μB": 0, "highest_filled_orbital": {"eV": 2.84, "percent_on_the_guest": 70}, "lowest_empty_orbital": {"eV": 8.59, "percent_on_the_guest": 0}}, "-2": {"nearest_atoms_Å": {"F": [2.53, 2.59, 2.68, 2.82, 2.83, 2.88], "Y": [2.54, 2.59, 2.61], "O": [3.01]}, "largest_move_of_a_host_atom_Å": 2.27, "the_cell's_moment_μB": 0, "highest_filled_orbital": {"eV": 4.09, "percent_on_the_guest": 39}, "lowest_empty_orbital": {"eV": 8.31, "percent_on_the_guest": 11}}}}}, "structure": {"host": {"relaxed_in": "r²SCAN", "relaxed_by": "our DFT code", "cell": {"a": 3.796, "c": 18.899}, "sites": [["Y", "6c", 0, 0, 0.2415], ["O", "6c", 0, 0, 0.1213], ["F", "6c", 0, 0, 0.3695]], "starting_structure": "a measured one from the Crystallography Open Database"}, "defect_in_r²SCAN": {"supercell_vectors_Å": [[7.592, -6.575, 0.0], [-7.592, -2.192, 6.3], [-1.898, -7.671, -6.3]], "the_16_nearest_atoms_from_the_guest_by_charge_Å": {"+4": [["O", 0.0, -1.88, -0.85], ["O", 0.0, 1.88, 0.85], ["O", 1.63, 0.94, -0.85], ["O", -1.62, -0.94, 0.86], ["O", 1.63, -0.94, 0.86], ["O", -1.63, 0.94, -0.86], ["F", 0.0, 0.0, -2.7], ["F", 0.0, 0.01, 2.71], ["Y", 2.0, -1.16, -1.64], ["Y", -2.0, 1.16, 1.65], ["Y", -2.01, -1.16, -1.65], ["Y", 2.01, 1.16, 1.66], ["Y", 0.0, 2.33, -1.66], ["Y", 0.0, -2.33, 1.66], ["O", -3.75, -2.16, -0.82], ["O", -3.74, 2.19, 0.83]], "+3": [["O", 0.02, -1.91, -0.83], ["O", -0.02, 1.91, 0.83], ["O", -1.66, -0.93, 0.83], ["O", 1.66, 0.93, -0.83], ["O", -1.86, 1.08, -0.92], ["O", 1.86, -1.08, 0.91], ["F", 0.05, -0.03, 2.67], ["F", -0.05, 0.03, -2.67], ["Y", 2.01, 1.11, 1.62], ["Y", -2.01, -1.11, -1.62], ["Y", -0.04, 2.3, -1.62], ["Y", 0.04, -2.3, 1.62], ["Y", -2.03, 1.18, 1.59], ["Y", 2.03, -1.18, -1.59], ["O", 0.01, 4.33, -0.83], ["O", 0.0, -4.33, 0.82]], "+2, not settled": [["O", -1.69, -0.91, 0.8], ["O", 1.69, 0.91, -0.8], ["O", 0.05, -1.92, -0.81], ["O", -0.04, 1.92, 0.81], ["O", -2.02, 1.19, -0.97], ["O", 2.03, -1.19, 0.96], ["F", 0.11, -0.06, 2.66], ["F", -0.1, 0.07, -2.66], ["Y", -2.01, -1.04, -1.58], ["Y", 2.01, 1.04, 1.58], ["Y", 0.1, -2.26, 1.58], ["Y", -0.1, 2.26, -1.59], ["Y", -2.06, 1.19, 1.5], ["Y", 2.06, -1.19, -1.51], ["O", -0.01, -4.33, 0.82], ["O", 0.01, 4.33, -0.82]], "+1": [["O", 0.0, 0.01, 2.13], ["O", 0.0, -0.01, -2.13], ["F", 2.02, -1.16, 0.65], ["F", -2.01, 1.17, -0.66], ["F", -2.03, -1.16, 0.66], ["F", 2.02, 1.16, -0.66], ["F", -0.01, -2.35, -0.66], ["F", 0.01, 2.35, 0.66], ["Y", 0.0, -2.3, 1.77], ["Y", 0.0, 2.31, -1.77], ["Y", -2.0, -1.15, -1.77], ["Y", 2.0, 1.16, 1.77], ["Y", 2.0, -1.16, -1.77], ["Y", -2.0, 1.16, 1.76], ["O", 1.89, -3.3, 2.31], ["O", -1.9, -3.3, 2.3]], "0": [["O", 0.0, 0.01, 2.16], ["O", 0.0, -0.01, -2.17], ["F", 2.1, -1.2, 0.67], ["F", -2.09, 1.22, -0.68], ["F", -2.11, -1.2, 0.68], ["F", 2.1, 1.21, -0.69], ["F", 0.01, 2.43, 0.67], ["F", -0.01, -2.43, -0.69], ["Y", 0.0, -2.27, 1.72], ["Y", -1.97, 1.14, 1.72], ["Y", 1.97, 1.13, 1.71], ["Y", -1.97, -1.13, -1.72], ["Y", 1.97, -1.14, -1.72], ["Y", 0.01, 2.27, -1.73], ["O", 1.88, -3.3, 2.31], ["O", -1.9, 3.29, 2.3]], "-2": [["F", -2.27, 0.84, 0.68], ["Y", 0.12, 2.44, -0.61], ["F", 1.99, 1.51, 0.62], ["Y", -2.04, -1.41, -0.7], ["Y", 1.98, -1.52, -0.72], ["F", 0.25, -2.59, 0.65], ["F", 2.0, -1.11, 1.71], ["F", -0.18, 2.22, 1.79], ["F", -1.85, -1.39, 1.75], ["O", 0.0, -2.24, -1.93], ["Y", 0.02, -0.28, -3.19], ["O", -0.03, -0.1, 3.4], ["O", 0.04, 2.04, -2.79], ["Y", 1.88, 0.94, 2.83], ["Y", -1.91, 1.05, 2.88], ["Y", -0.02, -2.31, 2.88]]}}}, "notes": {"on all the methods": ["Charges from +4 to −2 were calculated, in a supercell of 66 atoms whose images lie 10.0 Å apart. There, at one mean-value k-point, away from Γ, VASP relaxed 200 defect structures with PBEsol, and then, with r²SCAN, the best at each charge that the defect held. A relaxation stops, often at its first step in the second functional, once it is predicted to gain under 4 meV more in the first or 8 meV in the second (16 after its first step), and that gain is counted. One that runs out of steps may have up to 50 meV left. The size correction (after Kumagai and Oba) uses a static permittivity of 11.8 to 12.6 by axis. Of the structures in PBEsol, 160 began from random places, at charges of +4, +3, +2, +1, 0, −1 and −2, and one of these came to no usable end. An earlier best structure at each such charge was also relaxed further in PBEsol, towards a tolerance of 0.2 meV. Where PBEsol left other forms near the best there, the lowest few were relaxed in r²SCAN too. Last, eleven in PBEsol began from the best structure of a nearby charge. That stage, with its finds carried to nearby charges, lowered the first supercell's own state by 0.88 eV at −2.", "No charge more positive than +4 was calculated, though it may reach one, so a level may be missing, and the formation energy too high.", "Only its likeliest places and some random ones were calculated, so a lower one may have been missed.", "A guest that takes a host atom's site, and leaves that atom between the others, can count as this defect too, but the search often misses such forms. The values aren't compared with those of the two as separate defects, which may cost less.", "Only the nearest neighbours are listed, so longer bonds may be left out.", "Every value leaves out spin–orbit coupling, which in r²SCAN hardly changes the host's gap.", "The host was relaxed with its symmetry kept. On a coarser k-mesh that both codes took, VASP's gap with the supercell's PAW files differs from our DFT code's in HSE06 by −0.002 eV (+0.0%), and in DD-RSH-CAM by +0.013 eV (+0.2%).", "DD-RSH-CAM's share of exact exchange comes from the electronic permittivity in r²SCAN, and wasn't made self-consistent. Fitted to the screening in the random-phase approximation on r²SCAN's bands, its inverse range is 1.47 Å⁻¹.", "The search can still miss a lower structure. In 91 settled defects of a random sample, twelve further random starting structures at each charge that they held lowered the least energy at some Fermi level by over 0.1 eV in 11, in r²SCAN's first supercell. The median of those falls was 0.4 eV (17% of the gap), and the largest 1.9 eV. Counting unstable charges too, 27 of 424 states fell by over 0.1 eV. This record's search had one more round than was tested there, and how often that still misses a structure wasn't measured.", "To scale any error here, 0.1 eV is 1.5% of this crystal's gap in HSE06. The tests and other runs of ours that the methods' notes cite mostly used earlier builds of the programs."], "on r²SCAN": ["Aligned by the mean electrostatic potential, HSE06's valence-band top lies 0.74 eV below r²SCAN's, and its conduction-band bottom 0.39 eV above r²SCAN's, whose gap is 5.50 eV with the supercell's settings. Unless it is said below, a deep level stays put while those edges move, so its depth changes by that edge's shift.", "With r²SCAN, VASP also relaxed the states that are stable or nearly so in a larger supercell, of 132 atoms whose images lie 12.8 Å apart, and corrected them likewise. That changed their energies by −0.36 eV at +4, −0.12 eV at +3, −0.07 eV at +2, −0.01 eV at +1, −0.01 eV at 0, −0.04 eV at −1 and +0.05 eV at −2. The results include those changes, while the structures and the relaxation that follows a capture are the first cell's. Any other charge takes the change of the nearest one that was repeated. Counting from the valence-band top, the first cell alone gave (+4/+3) at 0.78 eV; (+3/+2) at 1.37 eV; (+2/+1) at 2.09 eV; (+1/0) at 3.29 eV; (0/−2) at 5.61 eV. A still larger cell might move (+4/+3) by up to as much again, either way.", "The level (0/−2) takes more than one electron at once (negative U), and there the charge −1 lies 0.57 eV higher.", "At a charge of +2, it has 6 O at 2.08 to 2.54 Å. At a charge of +1, with one unpaired electron and 75% of the atoms' spin on one Pd, it has 2 O at 2.13 Å and 6 F at 2.43 Å. At a charge of +3, with one unpaired electron and 47% of the atoms' spin on one Pd, it has 6 O at 2.08 to 2.33 Å. At a charge of +4, it has 6 O at 2.07 Å. At a charge of 0, it has 2 O at 2.17 Å and 6 F at 2.52 Å.", "At a charge of +1 the defect can capture an electron from the conduction-band bottom, which frees 3.36 eV. The atoms then move, by 1.9 amu^½ Å in mass-weighted distance, and give 1.10 eV to phonons, so the emission peaks at 2.26 eV. Of that relaxation, 0.46 eV is the correction for the cell's size, mostly for the ions' polarisation beyond it. The motion and its forces are only those within the cell. By the forces that set off that motion, the phonons' mean energy is 57 meV, and so the Huang–Rhys factor is 19. That makes the band 0.59 eV wide at half its height in the cold, and 0.66 eV at 300 K. The two states' parabolas cross 1.2 eV up, which is the classical barrier to capture without light. Any error in HSE06's gap passes into these energies. Stiff modes rule the phonons' mean energy, so the Huang–Rhys factor is a lower bound. This isn't the light of a transition within Pd's own d or f shells, which wasn't calculated. The electron is taken from its band's edge, though by this method it first traps itself in this crystal, by perhaps 0.66 eV, which would lower the zero-phonon line by as much. In our tests of an earlier version of this method in GaN, emission peaks were 0.15 to 0.9 eV too low, or 4 to 26% of its gap.", "Where Pd has a partly filled d or f shell, its levels are less sure, since r²SCAN misplaces such a shell. The spin isn't settled, since in the first supercell, with two unpaired electrons the charge of +2 lies only about 0.01 eV higher than with none.", "With the Fermi level less than 0.83 eV above the valence-band top its energy is below zero, so it would form until it had pushed the Fermi level back.", "The size correction reaches 3.6 eV in the first supercell, so the energy at a charge of +4 and +3 is less sure. By this method, the last hole at a charge of +4 is bound hardly more deeply, if at all, than one that traps itself in the perfect crystal, which gains 0.97 eV with its self-interaction avoided. So it may belong or pass to the host, and that charge may not be stable. Its structure at a charge of −2 isn't described here, and may differ by bonds that are broken or made. HSE06 often makes so wide a gap too narrow, by a few tenths of an eV or, in the widest, by over 2 eV, so levels may lie further from one edge or both than is given, and one just inside the true gap may be missed. The edges' error also passes into the formation energies of charged states, and of those with a shallow or localised carrier.", "The chemical potentials rest on energies at 0 K in r²SCAN, by our DFT code, of the elements, the host and any competing phases, each relaxed within its symmetry and searched for lower magnetic states in small cells. Those phases were picked from lists of known and predicted crystals by earlier calculations and learned potentials' estimates, so one may have been missed. Unmeasured cells that seem to be only the host with a little of the guest weren't counted."], "on HSE06": ["Our DFT code then relaxed the perfect cell and eight of the defect's structures in HSE06, on the same lattice. The perfect cell's atoms moved by up to 0.01 Å, which gained 0.02 eV, and the defect's structures were given the same moves beforehand. The valence-band top and the gap of 6.64 eV are HSE06's by our DFT code for the crystal's own cell, whose atoms were relaxed likewise, but on a k-mesh and with its symmetry kept. That hardly changed the gap.", "At each structure's end our DFT code searched for a lower electronic state, with the net spin free. The atoms were held in that search, so it can miss a state that is lower only once they have moved. For the states that count it found none more than 0.03 eV lower.", "With r²SCAN, VASP also relaxed the states that are stable or nearly so in a larger supercell, of 132 atoms whose images lie 12.8 Å apart, and corrected them likewise. That changed their energies by −0.36 eV at +4, −0.12 eV at +3, −0.07 eV at +2, −0.01 eV at +1, −0.01 eV at 0, −0.04 eV at −1 and +0.05 eV at −2. HSE06 wasn't run in that cell, and its energies at those charges are given the same changes. A still larger cell might move a level by up to as much again, either way. Any other charge takes the change of the nearest one that was repeated.", "As the Fermi level rises through the gap, the defect's charge goes from +4 to +3, then +2, then +1, then 0, then −2. (+4/+3) lies 1.07 eV above the valence-band top and 5.57 eV below the conduction-band bottom. (+3/+2) lies 1.26 eV above the valence-band top and 5.38 eV below the conduction-band bottom. (+2/+1) lies 2.12 eV above the valence-band top and 4.52 eV below the conduction-band bottom. (+1/0) lies 3.31 eV above the valence-band top and 3.33 eV below the conduction-band bottom. (0/−2) lies 5.72 eV above the valence-band top and 0.91 eV below the conduction-band bottom. It takes more than one electron at once (negative U), and there the charge −1 lies 0.59 eV higher.", "Counting from the valence-band top, the study from r²SCAN's energies, in the same gap, has (+4/+3) at 1.01 eV; (+3/+2) at 1.43 eV; (+2/+1) at 2.15 eV; (+1/0) at 3.28 eV; (0/−2) at 5.64 eV.", "At a charge of +2, it has 4 O at 2.07 Å. At a charge of +3, with one unpaired electron and 49% of the atoms' spin on one Pd, it has 6 O at 2.06 to 2.32 Å. At a charge of +1, with one unpaired electron and 74% of the atoms' spin on one Pd, it has 2 O at 2.13 Å and 6 F at 2.42 Å. At a charge of +4, it has 6 O at 2.04 Å. At a charge of 0, it has 2 O at 2.18 Å and 6 F at 2.51 Å.", "The defect's own relaxation in HSE06 gained 0.05 eV at +4, 0.03 eV at +3, 0.02 eV at +2, 0.01 eV at +1, 0.01 eV at 0, 0.01 eV at −1 and 0.01 eV at −2.", "At a charge of +1 the defect can capture an electron from the conduction-band bottom, which frees 3.33 eV. The atoms then move, by 1.9 amu^½ Å in mass-weighted distance, and give 1.16 eV to phonons, so the emission peaks at 2.17 eV. Of that relaxation, 0.47 eV is the correction for the cell's size, mostly for the ions' polarisation beyond it. The motion and its forces are only those within the cell. By the forces that set off that motion, the phonons' mean energy is 59 meV, and so the Huang–Rhys factor is 20. That makes the band 0.61 eV wide at half its height in the cold, and 0.68 eV at 300 K. The two states' parabolas cross 1.0 eV up, which is the classical barrier to capture without light. Any error in HSE06's gap passes into these energies. Stiff modes rule the phonons' mean energy, so the Huang–Rhys factor is a lower bound. This isn't the light of a transition within Pd's own d or f shells, which wasn't calculated. This hybrid's light, as it's calculated here, wasn't checked against measurement.", "Where Pd has a partly filled d or f shell, its levels are less sure, since its starting structures and spins come from semilocal functionals, and a hybrid too can misplace such a shell.", "The charge +3 is stable by only 0.09 eV, which is within this method's error, so it may not be stable at all. In the study in r²SCAN, the last hole at a charge of +4 is bound hardly more deeply, if at all, than one that traps itself in the perfect crystal, which gains 0.97 eV with its self-interaction avoided. So it may belong or pass to the host, and that charge may not be stable. HSE06 often makes so wide a gap too narrow, by a few tenths of an eV or, in the widest, by over 2 eV, so levels may lie further from one edge or both than is given, and one just inside the true gap may be missed."], "on DD-RSH-CAM": ["Our DFT code then relaxed the perfect cell and eight of the defect's structures in DD-RSH-CAM, on the same lattice. The perfect cell's atoms moved by up to 0.01 Å, which gained 0.02 eV, and the defect's structures were given the same moves beforehand. The valence-band top and the gap of 8.52 eV are DD-RSH-CAM's by our DFT code for the crystal's own cell, whose atoms were relaxed likewise, but on a k-mesh and with its symmetry kept. That hardly changed the gap. DD-RSH-CAM's share of exact exchange falls from 100% at short range to 31% at long range, which is the inverse of the crystal's electronic permittivity, and is half way between at 0.3 Å.", "At each structure's end our DFT code searched for a lower electronic state, with the net spin free. The atoms were held in that search, so it can miss a state that is lower only once they have moved. For the states that count it found none more than 0.03 eV lower.", "With r²SCAN, VASP also relaxed the states that are stable or nearly so in a larger supercell, of 132 atoms whose images lie 12.8 Å apart, and corrected them likewise. That changed their energies by −0.36 eV at +4, −0.12 eV at +3, −0.07 eV at +2, −0.01 eV at +1, −0.01 eV at 0, −0.04 eV at −1 and +0.05 eV at −2. DD-RSH-CAM wasn't run in that cell, and its energies at those charges are given the same changes. A still larger cell might move a level by up to as much again, either way. Any other charge takes the change of the nearest one that was repeated.", "As the Fermi level rises through the gap, the defect's charge goes from +4 to +3, then +2, then +1, then 0, then −2. (+4/+3) lies 2.07 eV above the valence-band top and 6.46 eV below the conduction-band bottom. (+3/+2) lies 2.24 eV above the valence-band top and 6.28 eV below the conduction-band bottom. (+2/+1) lies 3.03 eV above the valence-band top and 5.49 eV below the conduction-band bottom. (+1/0) lies 4.77 eV above the valence-band top and 3.76 eV below the conduction-band bottom. (0/−2) lies 7.01 eV above the valence-band top and 1.51 eV below the conduction-band bottom. It takes more than one electron at once (negative U), and there the charge −1 lies 0.73 eV higher.", "Counting from the valence-band top, the study from r²SCAN's energies, in HSE06's gap of 6.6 eV, has (+4/+3) at 1.01 eV; (+3/+2) at 1.43 eV; (+2/+1) at 2.15 eV; (+1/0) at 3.28 eV; (0/−2) at 5.64 eV. That puts (+4/+3) 5.63 eV, (+3/+2) 5.21 eV, (+2/+1) 4.49 eV, (+1/0) 3.36 eV and (0/−2) 1.00 eV below HSE06's conduction-band bottom.", "At a charge of +2, it has 4 O at 2.04 Å. At a charge of +3, with one unpaired electron and 53% of the atoms' spin on one Pd, it has 6 O at 2.03 to 2.32 Å. At a charge of +1, with one unpaired electron and 80% of the atoms' spin on one Pd, it has 2 O at 2.13 Å and 6 F at 2.42 Å. At a charge of +4, it has 6 O at 2.01 Å. At a charge of 0, it has 2 O at 2.21 Å and 6 F at 2.51 Å.", "The defect's own relaxation in DD-RSH-CAM gained 0.21 eV at +4, 0.12 eV at +3, 0.07 eV at +2, 0.01 eV at +1, 0.03 eV at 0, 0.01 eV at −1 and 0.05 eV at −2.", "At a charge of 0 the defect can capture a hole from the valence-band top, which frees 4.77 eV. The atoms then move, by 1.9 amu^½ Å in mass-weighted distance, and give 1.26 eV to phonons, so the emission peaks at 3.51 eV. Of that relaxation, 0.48 eV is the correction for the cell's size, mostly for the ions' polarisation beyond it. The motion and its forces are only those within the cell. By the forces that set off that motion, the phonons' mean energy is 59 meV, and so the Huang–Rhys factor is 21. That makes the band 0.64 eV wide at half its height in the cold, and 0.71 eV at 300 K. The two states' parabolas cross 2.5 eV up, which is the classical barrier to capture without light. Any error in DD-RSH-CAM's gap passes into these energies. Stiff modes rule the phonons' mean energy, so the Huang–Rhys factor is a lower bound. This isn't the light of a transition within Pd's own d or f shells, which wasn't calculated. This hybrid's light, as it's calculated here, wasn't checked against measurement.", "Where Pd has a partly filled d or f shell, its levels are less sure, since its starting structures and spins come from semilocal functionals, and a hybrid too can misplace such a shell.", "The charge +3 is stable by only 0.09 eV, which is within this method's error, so it may not be stable at all. In the study in r²SCAN, the last hole at a charge of +4 is bound hardly more deeply, if at all, than one that traps itself in the perfect crystal, which gains 0.97 eV with its self-interaction avoided. So it may belong or pass to the host, and that charge may not be stable. In our tests on oxides of Zn, Cd or main-group metals, DD-RSH-CAM's gap was usually wider than the measured one, in nine of them by 0.7 eV on average. So this gap may be too wide, and levels may lie nearer one edge or both than is given."]}, "run_times": ["HSE06 single point, with a search for lower states, in our DFT code, 2 runs (66 to 67 atoms): 98 to 251 s each on 8 vCPUs (AMD EPYC).", "HSE06 relaxation, with a search for lower states, in our DFT code, 9 runs (66 to 67 atoms): 174 to 1,277 s each on 8 vCPUs (AMD EPYC, Intel Xeon).", "HSE06 band edges of the host in our DFT code (6 atoms): 12 s on 16 vCPUs (AMD EPYC).", "HSE06 relaxation of the host's own cell in our DFT code (6 atoms): 43 s on 8 vCPUs (AMD EPYC).", "HSE06 band edges of the host in our DFT code (6 atoms): 22 s on 8 vCPUs (AMD EPYC).", "DD-RSH-CAM single point, with a search for lower states, in our DFT code, 2 runs (66 to 67 atoms): 415 to 682 s each on 8 vCPUs (AMD EPYC).", "DD-RSH-CAM relaxation, with a search for lower states, in our DFT code, 9 runs (66 to 67 atoms): 368 to 2,017 s each on 8 vCPUs (AMD EPYC, Intel Xeon).", "DD-RSH-CAM band edges of the host in our DFT code (6 atoms): 27 s on 16 vCPUs (AMD EPYC).", "DD-RSH-CAM relaxation of the host's own cell in our DFT code (6 atoms): 59 s on 8 vCPUs (AMD EPYC).", "DD-RSH-CAM band edges of the host in our DFT code (6 atoms): 104 s on 8 vCPUs (Intel Xeon).", "HSE06 single point of a reference in our DFT code (1 atoms): 21 s on 8 vCPUs (AMD EPYC).", "r²SCAN single point, with a search for lower states, in our DFT code, 7 runs (66 to 67 atoms): 31 to 79 s each on 8 vCPUs (AMD EPYC, Intel Xeon).", "r²SCAN single point of a reference in our DFT code (1 atoms): 5 s on 8 vCPUs (AMD EPYC).", "G₀W₀ of the host in our DFT code (6 atoms): 42 s on 16 vCPUs (AMD EPYC).", "G₀W₀ of a doped supercell in our DFT code, 3 runs (67 atoms): 51 to 62 s each on 16 vCPUs (AMD EPYC)."]}